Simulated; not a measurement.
{"title": "Selective deposition: a molecule's loss from a full layer of SiMe₃(NMe₂) [(dimethylamino)trimethylsilane] on Cu₂O(100) with 5.6 bridging OH per nm² (a model of copper's native oxide), by heat", "notation": "A star marks what is bound to the surface. Where an atom or a bond is called the face's, it may be the layer's.", "scope": "Only a few sorts of loss were searched, and “the by-product” is whatever leaves the layer. The molecule's going back as it came isn't among them. A step that takes a proton of the face's was tried only for a molecule with one nearby. No other isomer of what leaves was searched.", "series": [{"series": "Selective deposition: a molecule's loss from a layer of SiMe₃(NMe₂) [(dimethylamino)trimethylsilane] on each surface, by heat", "what_changes": "the surface"}, {"series": "Selective deposition: a molecule's loss from a layer of each inhibitor on Cu₂O(100) with 5.6 bridging OH per nm² (a model of copper's native oxide), by heat", "what_changes": "the inhibitor"}], "method": {"slab": "The slab was cut from the bulk crystal, with 4 planes of Cu, and an H on each outer O of both sides, so that every Cu is Cu(I) with two bonds. The whole slab was relaxed, and its lower half then held. Three anneals of 1.5 ps from 550 K in r²SCAN+rVV10 found no lower form. It carries a layer of SiC₃H₉ from SiMe₃(NMe₂), held by Si–O bonds, in place of some of the face's H (SiMe₃(NMe₂) + H* → SiC₃H₉* + C₂H₇N), with 4 in the cell, or 2.8 per nm². Learned potentials proposed that packing, and it's full by our own criterion. For each sort of loss up to three molecules were tried, from the half that the potential finds better held (or the nearest pairs, for a disulfide), and the easiest is given. A weaker one may go sooner, and the last ones later. For this record DFT relaxed all but the 56 held atoms of the slab's 168 (Cu₆₄Si₄C₁₂H₄₈O₄₀), in a periodic cell of 11.96 by 11.96 Å at 90° (1.43 nm²) that is 27.5 Å high.", "dft": "Plane-wave PAW DFT, with a cutoff of 540 eV (around which the plane waves fade out), the Γ point alone, Gaussian smearing of 0.01 eV and a dipole correction. Each gas is one molecule in a box, at the same cutoff. Structures were converged on r²SCAN+rVV10's own forces, to 0.03 eV/Å unless a doubt says otherwise, by our optimiser, in which a learned potential only chooses the next point. Each energy is then a single point with a search for lower electronic states, magnetic ones included. The values in HSE06-D3(BJ), optB88-vdW and rev-vdW-DF2 are such single points on r²SCAN+rVV10's structures, and not those methods' own minima or saddles. ωB97M-V was run only where r²SCAN+rVV10 gives the slab a gap of over 1.2 eV in all the states concerned.", "search_for_reactions": "The sorts of reaction were chosen by rule, from the molecule's groups and the face's sites. Each was searched with the potential PET-MAD (PET-MAD-S 1.6, learned from r²SCAN without spin), with D3(BJ) added, from many conformers at a few sites of each kind, by climbing from half-made bonds and by driving them. DFT followed the likeliest paths of the likeliest sorts, going by their tops and by how firmly their products are held. A product is its own path's, and a lower one may lie at another site. A saddle has a negative curvature in DFT, and was followed down on both sides. No barrier was searched for between the layer and a path's own start. A lower path, or another reaction altogether, may exist.", "warnings": "The optimiser's points go through the program's interface for dynamics, which can warn of a trajectory's energy whenever the search jumps to an unrelated structure. A real change of electronic state at a given structure shows against its single point, and is then listed as a doubt.", "states": "All of these are r²SCAN+rVV10's, unless a key names another method. An atom's number is its place in the cell, and a bonded neighbour is any atom within about 1.3 times the sum of the covalent radii, which at a saddle can be a mere contact. Energies count from the surface before the step, with any arriving gas far away. An imaginary wavenumber is from DFT's curvature along a direction that the optimiser's model gave, so its size is a lower limit. A slab's gap and edges are those of the whole thin slab at its k-points, surface states and underside included, so they aren't the material's own. Where a molecule has no bound empty level, its LUMO is a state of its box. The dipole is the whole cell's, and is positive where its positive end is on top. Positions are those of the molecule and the atoms that hold it, with the vacuum along +z."}, "known_errors": ["This method's transition states missed our check against measurements: r²SCAN+rVV10 put 18 of 19, mostly of small molecules on silicon and metals, lower against the gas than experiments do, and was off by 0.38 eV on average (76% of their mean size, or 3.7 decades in a rate at 250 °C), and rev-vdW-DF2 by 0.30 eV (59%). A second check judged r²SCAN+rVV10's mean errors by pass marks that we fixed beforehand. Its measurements are mostly of small molecules, and its desorptions mostly of weakly bound ones, near 200 K. The 55 free-energy barriers to desorption from metals were 22% off, mostly too high, which passes, but is no better than guessing one value for all (rev-vdW-DF2 was 30% off, mostly too low, and misses). Without Au and Ag r²SCAN+rVV10's error is 32%, which would miss. The 31 on bare oxides and graphite were 18% off, which passes (rev-vdW-DF2 was 29% off, and misses). The 20 prefactors of desorption were 1.5 decades off, mostly too high, which only just passes, but is no better than guessing one value for all. The 16 free-energy barriers to a first reaction on metals were 26% off, mostly too low, which misses (rev-vdW-DF2 was 26% off, mostly too low, and misses). The 14 free-energy barriers to a layer's decomposition on metals were 51% off, mostly too high, which misses, and is no better than guessing one value for all (rev-vdW-DF2 was 50% off, and misses). The worst was four times too high, in a perfect layer that left its fragments no free site, and 3 more layers gave no value. The 10 chances that a precursor reacts at a collision were 4.2 decades off, too high in 8, which misses, and is no better than guessing one value for all (rev-vdW-DF2 was 4.0 decades off, too high in 8, and misses). About half of those references are our estimates from the dose that saturates a face, whereas the calculation is for its best site. The 12 chances that H₂ or CH₄ reacts at a collision with a metal were 1.6 decades off, too high in 12, which passes (rev-vdW-DF2 was 1.0 decades off, too high in 10, and passes). The 43 full layers' densities were 27% off, which misses. On metals the outcome was right for 42 of 43 molecules that react on heating, and 18 of 27 that leave whole, which misses. Another 5 of its slowest cases hadn't ended. No rate was checked for a precursor of Mo, Ru or Hf, on a native oxide, or for any precursor on a layer.", "Outside the rates, energies are electronic ones, extrapolated to no smearing, with no zero-point, thermal or entropy terms and no spin–orbit coupling. They hold for this slab and coverage, and the slab's size wasn't varied for this case.", "The layer is one small, perfect patch, and its neighbours' rearranging adds noise to every energy. A molecule beside a gap, a step or an earlier loss may go much sooner. One that has made further bonds to the face or to its neighbours, which this layer leaves out, may go much later.", "These are calculated steps on ideal slabs, and no forecast of whether or where a film grows, even where the methods agree. A rule that we built on such steps called 22 of 50 published cases of selective deposition rightly (44%), where always saying “no selectivity” gets 25."], "doubts": ["A real native oxide is disordered, can have Cu(II) at its top, and has the metal beneath it. This slab has none of those, and no Cu that lacks a bond."], "reactions": [{"sort": "leaving with a proton of the face's", "equation": "C₃H₉OSi* + H* → C₃H₁₀OSi", "reacting_bonds": {"where_the_path's_search_began": "with the proton of an OH bonded to two Cu, for the first molecule that was tried", "bonds_to_form": ["H114–O100"], "bonds_to_break": ["O99–H114"], "bonds_free_to_break_or_stay": ["O100–Cu84", "O100–Cu92"]}, "outcome": "One saddle was found on the path.", "doubts": ["Some of these results are doubtful; see the notes after them."], "values": [{"quantity": "energy of the highest saddle, from the surface before it", "eV": {"r²SCAN+rVV10": 1.89, "HSE06-D3(BJ)": 2.23, "optB88-vdW": 1.92, "rev-vdW-DF2": 1.85}, "agreement": "The slab's 4 methods with dispersion agree on the sign, and span 0.38 eV, or 20% of r²SCAN+rVV10's value."}, {"quantity": "reaction energy with all the products on the surface, from the surface before it", "eV": {"r²SCAN+rVV10": 1.89, "HSE06-D3(BJ)": 2.25, "optB88-vdW": 1.91, "rev-vdW-DF2": 1.84}, "agreement": "The slab's 4 methods with dispersion agree on the sign, and span 0.41 eV, or 22% of r²SCAN+rVV10's value."}, {"quantity": "reaction energy with the by-product in the gas, from the surface before it", "eV": {"r²SCAN+rVV10": 3.06, "HSE06-D3(BJ)": 3.81, "optB88-vdW": 3.08, "rev-vdW-DF2": 2.76}, "agreement": "The slab's 4 methods with dispersion agree on the sign, and span 1.05 eV, or 34% of r²SCAN+rVV10's value."}, {"quantity": "desorption energy of the by-product, which includes the surface's relaxation afterwards, with no barrier searched for", "eV": {"r²SCAN+rVV10": 1.17, "HSE06-D3(BJ)": 1.56, "optB88-vdW": 1.17, "rev-vdW-DF2": 0.91}, "agreement": "The slab's 4 methods with dispersion agree on the sign, and span 0.65 eV, or 56% of r²SCAN+rVV10's value."}], "notes": ["Where two minima follow each other on the path, the saddle between them wasn't located. They can differ in conformation or in bonding."], "states": [{"state": "the path's start", "is": "a minimum", "energy_eV": 0.0, "lengths_Å": {"H114–O100": 3.46, "O99–H114": 0.97, "O100–Cu84": 1.85, "O100–Cu92": 1.84}}, {"state": "intermediate 1", "is": "a minimum", "energy_eV": 0.03, "lengths_Å": {"H114–O100": 3.34, "O99–H114": 0.97, "O100–Cu84": 1.86, "O100–Cu92": 1.84}}, {"state": "the saddle", "is": "a saddle", "energy_eV": 1.89, "lengths_Å": {"H114–O100": 0.99, "O99–H114": 2.14, "O100–Cu84": 2.08, "O100–Cu92": 2.08}, "angles_deg": {"O99–H114–O100": 128, "Cu84–O100–H114": 119, "Cu92–O100–H114": 84}, "imaginary_wavenumber_per_cm": 39, "bonded_neighbours_Å": {"Cu84": "O77 1.91, O100 2.08, Cu68 2.54, Cu92 2.59, Cu60 2.65, Cu89 2.72", "Cu92": "O79 1.88, O100 2.08, Cu83 2.53, Cu84 2.59, Cu59 2.74", "O99": "Cu83 1.80, Cu91 1.82", "O100": "H114 0.99, Si143 1.73, Cu92 2.08, Cu84 2.08", "H114": "O100 0.99"}, "bader_charges_e": {"Cu84": 0.51, "Cu92": 0.6, "O99": -1.12, "O100": -1.42, "H114": 0.62}, "gap_eV": {"r²SCAN+rVV10": 1.03, "HSE06-D3(BJ)": 2.15}, "dipole_e_Å": 0.38}, {"state": "the path's end", "is": "a minimum", "energy_eV": 1.89, "lengths_Å": {"H114–O100": 0.98, "O99–H114": 2.59, "O100–Cu84": 2.15, "O100–Cu92": 2.04}, "bonded_neighbours_Å": {"Cu84": "O77 1.92, O100 2.15, Cu68 2.52, Cu60 2.58, Cu89 2.78", "Cu92": "O79 1.89, O100 2.04, O99 2.20", "O99": "Cu83 1.80, Cu91 1.81, Cu92 2.20", "O100": "H114 0.98, Si143 1.73, Cu92 2.04, Cu84 2.15", "H114": "O100 0.98"}, "bader_charges_e": {"Cu84": 0.47, "Cu92": 0.64, "O99": -1.11, "O100": -1.41, "H114": 0.6}, "gap_eV": {"r²SCAN+rVV10": 1.0, "HSE06-D3(BJ)": 2.08}, "dipole_e_Å": 0.39, "other_bonds_since_the_reactants": "Cu92–O99 formed"}, {"state": "the surface after the step", "is": "a minimum", "bonded_neighbours_Å": {"Cu84": "O77 1.95, Cu92 2.43, Cu68 2.47, Cu60 2.56, Cu89 2.67, Cu57 2.80", "Cu92": "O79 1.99, O99 2.07, Cu83 2.40, Cu84 2.43, Cu60 2.58, Cu87 2.66", "O99": "Cu83 1.77, Cu91 1.84, Cu92 2.07"}, "bader_charges_e": {"Cu84": 0.3, "Cu92": 0.46, "O99": -1.06}, "gap_eV": {"r²SCAN+rVV10": 0.53, "HSE06-D3(BJ)": 1.39}, "band_edges_from_the_vacuum_eV": {"r²SCAN+rVV10": {"highest_filled": -4.06, "lowest_empty": -3.53}, "HSE06-D3(BJ)": {"highest_filled": -4.73, "lowest_empty": -3.34}}, "dipole_e_Å": 0.09, "other_bonds_since_the_reactants": "Cu82–Cu91, Cu87–Cu92 and Cu92–O99 formed, and Cu67–Cu83 and Cu86–Cu91 parted"}, {"state": "the leaving gas", "is": "a molecule of SiC₃H₁₀O", "lengths_Å": {"H114–O100": 0.96}, "bonded_neighbours_Å": {"O100": "H114 0.96, Si143 1.66", "H114": "O100 0.96"}, "bader_charges_e": {"O100": -1.43, "H114": 0.58}, "homo_lumo_gap_eV": {"r²SCAN+rVV10": 6.59, "HSE06-D3(BJ)": 6.97}}], "positions_Å": {"the saddle": "Cu59 4.62 0.00 11.74; Cu60 7.27 2.94 12.02; Cu68 4.34 2.99 11.79; O77 5.99 5.79 13.08; O79 6.15 0.07 12.79; Cu83 2.99 1.58 13.71; Cu84 5.59 4.05 13.74; Cu89 2.94 4.67 13.73; Cu91 3.36 -1.08 13.91; Cu92 5.52 1.46 13.88; O99 3.77 0.42 14.84; O100 5.17 2.85 15.39; H114 4.29 2.42 15.44; Si143 5.90 3.16 16.92; C144 7.67 2.65 16.73; H145 8.16 3.24 15.94; H146 8.21 2.82 17.66; H147 7.76 1.60 16.47; C148 5.71 4.98 17.18; H149 4.66 5.26 17.27; H150 6.16 5.54 16.34; H151 6.22 5.32 18.08; C152 4.97 2.15 18.17; H153 5.62 1.87 18.99; H154 4.58 1.23 17.72; H155 4.13 2.71 18.58", "the surface after the step": "Cu57 4.56 5.94 11.95; Cu60 7.19 2.99 11.96; Cu68 4.21 3.03 11.76; O77 5.97 5.75 13.14; O79 6.15 -0.14 12.62; Cu83 3.54 1.87 13.92; Cu84 5.51 3.93 13.65; Cu87 8.55 1.57 13.82; Cu89 2.97 4.73 13.82; Cu91 3.64 -0.88 13.88; Cu92 5.90 1.53 13.66; O99 4.41 0.56 14.73"}, "notes_on_the_results": {"doubts": ["Its top has no imaginary vibration among the atoms that were moved, so it's very flat, or needs more of the face to move.", "Another proposed path, which might be lower, came to nothing in DFT. The path has a hump, at which no saddle was found."]}}], "rates": {"about": "Rates are by transition-state theory, from each named method's energies on r²SCAN+rVV10's structures, with a value for each temperature. The spread is the range of the methods' logarithms. rev-vdW-DF2 and optB88-vdW are close kin, so their agreement shows little. Gases are ideal, with their translation, rigid rotation, symmetry number and spin. Calculated vibrations are r²SCAN+rVV10's harmonic ones, of the whole molecule and of the surface's light atoms that it engages. A small imaginary one counts as real, and any under 50 cm⁻¹ is raised to that. Estimated vibrations come from a rule of ours, which turns a gas's rigid motions into soft vibrations and is fitted to calculated ones, so their prefactors are only typical ones. On 919 calculated states, most of them outside that fit, it misses the free energy's thermal part by 12% on average (about 13-fold in a rate at 280 °C), and by far more with bulky ligands, so it's shifted to match a like calculated state where there is one. Every site is taken to cover 0.2 nm², to match the calculated one, to ignore its neighbours and to trap each molecule that strikes it while it's empty. Desorption follows from that by detailed balance. “At once” marks a constant over kT/h, about 10¹³ s⁻¹, where this theory fails and no spread is given. A reaction's rate is how fast an unreacted site is converted for good, if that were its only reaction. A layer's group that leaves as a molecule counts as lost only once it's in the gas. Tunnelling, other conformers and a weakly bound molecule's free gliding are left out, so the spread isn't the whole error. These are single steps on an ideal face, and not rates of growth.", "celsius": [150, 250, 350, 450], "reactions": [{"equation": "C₃H₉OSi* + H* → C₃H₁₀OSi", "vibrations": "calculated and estimated", "over_its_transition_state": {"log10_prefactor_per_second_at_250_C": 13.5, "arrhenius_activation_energy_eV_at_250_C": {"r²SCAN+rVV10": 1.94, "rev-vdW-DF2": 1.9, "optB88-vdW": 1.96, "HSE06-D3(BJ)": 2.27}, "log10_rate_constant_per_second": {"r²SCAN+rVV10": [-9.6, -5.2, -2.2, 0.0], "rev-vdW-DF2": [-9.1, -4.8, -1.9, 0.3], "optB88-vdW": [-9.9, -5.5, -2.4, -0.2], "HSE06-D3(BJ)": [-13.6, -8.4, -4.9, -2.3], "spread": [4.5, 3.6, 3.0, 2.6]}}, "log10_reverse_rate_constant_per_second": {"r²SCAN+rVV10": [11.8, 12.0, 12.1, 12.2], "rev-vdW-DF2": [11.8, 12.0, 12.1, 12.2], "optB88-vdW": [11.8, 11.9, 12.0, 12.1], "HSE06-D3(BJ)": [12.1, 12.2, 12.3, 12.3], "spread": [0.3, 0.3, 0.3, 0.2]}, "desorption_of_its_by_product": {"log10_prefactor_per_second_at_250_C": 18.2, "arrhenius_activation_energy_eV_at_250_C": {"r²SCAN+rVV10": 1.07, "rev-vdW-DF2": 0.82, "optB88-vdW": 1.07, "HSE06-D3(BJ)": 1.46}, "log10_rate_constant_per_second": {"r²SCAN+rVV10": [5.4, 7.9, 9.5, 10.7], "rev-vdW-DF2": [8.5, 10.3, 11.6, 12.5], "optB88-vdW": [5.4, 7.9, 9.5, 10.7], "HSE06-D3(BJ)": [0.8, 4.1, 6.4, 8.0], "spread": [7.7, 6.2, 5.2, 4.5]}}, "log10_rate_per_site_per_second": {"r²SCAN+rVV10": [-16.0, -9.3, -4.8, -1.5], "rev-vdW-DF2": [-12.4, -6.4, -2.5, 0.1], "optB88-vdW": [-16.3, -9.5, -4.9, -1.7], "HSE06-D3(BJ)": [-24.9, -16.5, -10.8, -6.7], "spread": [12.5, 10.1, 8.3, 6.8]}}]}, "run_times": ["r²SCAN+rVV10 relaxation, with the learned potential PET-MAD choosing the steps, 2 runs (153 to 168 atoms): 110 to 240 s each on 16 vCPUs (AMD EPYC).", "r²SCAN+rVV10 single point, with a search for lower electronic states, 8 runs (153 to 168 atoms): 128 to 1,047 s each on 16 vCPUs (AMD EPYC).", "search for the step's paths with the learned potential PET-MAD and D3(BJ) (168 atoms): 5,678 s on 32 vCPUs (AMD EPYC).", "r²SCAN+rVV10 search for saddles and their ends in the DFT code, with the learned potential PET-MAD choosing the steps (168 atoms): 10,525 s on 16 vCPUs (AMD EPYC).", "r²SCAN+rVV10 relaxation of a molecule in the DFT code, with the learned potential PET-MAD choosing the steps (15 atoms): 40 s on 8 vCPUs (Intel Xeon).", "r²SCAN+rVV10 single point of a molecule in the DFT code, with a search for lower electronic states (15 atoms): 40 s on 8 vCPUs (Intel Xeon).", "rev-vdW-DF2 single point of a molecule in the DFT code, with a search for lower electronic states (15 atoms): 19 s on 8 vCPUs (AMD EPYC).", "optB88-vdW single point of a molecule in the DFT code, with a search for lower electronic states (15 atoms): 29 s on 8 vCPUs (AMD EPYC).", "HSE06-D3(BJ) single point of a molecule in the DFT code, with a search for lower electronic states (15 atoms): 38 s on 8 vCPUs (AMD EPYC).", "rev-vdW-DF2 single point, with a search for lower electronic states (168 atoms): 101 s on 16 vCPUs (AMD EPYC).", "optB88-vdW single point, with a search for lower electronic states (168 atoms): 109 s on 16 vCPUs (AMD EPYC).", "HSE06-D3(BJ) single point, with a search for lower electronic states (168 atoms): 31 s on one H200.", "rev-vdW-DF2 single points on 3 structures in the DFT code, with a search for lower electronic states (168 atoms): 335 s on 16 vCPUs (AMD EPYC).", "optB88-vdW single points on 3 structures in the DFT code, with a search for lower electronic states (168 atoms): 202 s on 16 vCPUs (AMD EPYC).", "HSE06-D3(BJ) single points on 3 structures in the DFT code, with a search for lower electronic states (168 atoms): 70 s on one H200.", "r²SCAN+rVV10 force constants by finite differences in the DFT code, 9 runs (153 to 168 atoms): 103 to 1,388 s each on 16 vCPUs (AMD EPYC).", "r²SCAN+rVV10 force constants by finite differences in the DFT code (15 atoms): 531 s on 8 vCPUs (AMD EPYC)."]}